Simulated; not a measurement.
{"formula": "NbRhSe4", "space_group": "Pmn2_1", "property": "relaxed structure and formation energy", "method": {"name": "r²SCAN+rVV10", "program": "dft", "known_error": "On layered crystals in our tests, it missed measured formation enthalpies by 0.08 eV per atom and volumes by 1.9% on average. Its competing phases and elements may have used any of our builds. Put on one zero, their energies agreed within 0.13 meV per atom in nine of ten, but about one magnetic run in fifty ended in another state."}, "notes": ["A learned potential took the relaxation's first steps, and DFT finished it. No distortion of lower symmetry was looked for, except any that an order of spins or orbitals brings, so the crystal may be unstable against one.", "The hull is built from a list of measured and predicted phases of these elements, in the same method. Most of those were relaxed by a learned potential and then loosely by DFT, which in a few left the potential's cell as it was.", "In our tests the cohesive energies of 22 transition metals missed by 0.4 eV per atom on average, and a compound carries its elements' errors in proportion.", "A label such as Rh1 counts that element's sites, in the structure's order.", "The formation energy is relative to fcc Rh, bcc Nb and trigonal Se.", "Our list of phases has no other structure of this formula, so none was compared."], "caution": "Some of these results are doubtful; see the notes after them.", "structure": {"cell": {"a": 3.58, "b": 11.828, "c": 12.318}, "sites": [["Rh", "2a", 0, 0.032, 0], ["Rh", "2a", 0, 0.2455, 0.4954], ["Nb", "2a", 0, 0.5511, 1.0017], ["Nb", "2a", 0, 0.7637, 0.496], ["Se", "2a", 0, 0.0627, 0.394], ["Se", "2a", 0, 0.1821, 0.8564], ["Se", "2a", 0, 0.3485, 0.1109], ["Se", "2a", 0, 0.394, 0.6412], ["Se", "2a", 0, 0.5614, 0.3887], ["Se", "2a", 0, 0.6967, 0.8606], ["Se", "2a", 0, 0.8492, 0.1008], ["Se", "2a", 0, 0.9117, 0.6353]], "relaxed_in": "r²SCAN+rVV10", "before_relaxation": {"source": "a guess, made by putting other elements into another crystal's structure, and relaxing or resizing it with learned potentials", "space_group": "Pmn2_1", "cell": {"a": 3.605, "b": 11.844, "c": 13.213}, "sites": [["Rh", "2a", 0, 0.0283, 0], ["Rh", "2a", 0, 0.249, 0.4917], ["Nb", "2a", 0, 0.5475, 0.999], ["Nb", "2a", 0, 0.7678, 0.4957], ["Se", "2a", 0, 0.0646, 0.4019], ["Se", "2a", 0, 0.18, 0.8645], ["Se", "2a", 0, 0.3434, 0.1022], ["Se", "2a", 0, 0.3982, 0.6296], ["Se", "2a", 0, 0.5637, 0.3933], ["Se", "2a", 0, 0.6938, 0.8664], ["Se", "2a", 0, 0.844, 0.0898], ["Se", "2a", 0, 0.916, 0.6264]]}}, "values": {"formation_energy_eV_per_atom": -0.794, "energy_above_hull_meV_per_atom": 0, "cohesive_energy_eV_per_atom": 4.69, "band_gap_eV": 0.05, "gap_is_direct": false, "least_direct_gap_eV": 0.14, "density_g_per_cm3": 6.52, "volume_Å3_per_atom": 21.74, "magnetic_order": "none", "dimensions_of_bonding": 2, "is_polar": true, "nearest_neighbours_Å": {"Nb–Se": 2.45, "Rh–Se": 2.48}, "neighbours": {"Rh1 and Rh2": "6 Se at 2.48 to 2.54 Å and 2 Nb at 3.00 to 3.01 Å [RhSe₆ octahedron, angles 83 to 106°]", "Nb1 and Nb2": "6 Se at 2.45 to 2.75 Å and 2 Rh at 3.00 to 3.01 Å [NbSe₆ octahedron, uneven bonds, angles 79 to 107°]", "Se1 and Se7": "3 Rh at 2.48 to 2.50 Å", "Se2 and Se4": "1 Rh at 2.51 Å and 2 Nb at 2.56 Å", "Se3 and Se5": "3 Nb at 2.63 to 2.75 Å", "Se6 and Se8": "1 Nb at 2.45 Å and 2 Rh at 2.53 to 2.54 Å"}, "shortest_distances_of_other_pairs_Å": {"Rh–Rh": 3.58, "Nb–Nb": 3.58}, "lowest_mixture_of_other_formulas": [{"formula": "NbSe2", "space_group": "P6_3/mmc", "share_of_atoms": 0.5, "formation_energy_eV_per_atom": -1.009, "structure_is_from": "the Materials Project"}, {"formula": "RhSe2", "space_group": "Pnma", "share_of_atoms": 0.5, "formation_energy_eV_per_atom": -0.525, "structure_is_from": "the Materials Project"}], "energy_above_that_mixture_meV_per_atom": -27}, "notes_on_the_results": {"notes": ["With a gap as narrow as this crystal's, r²SCAN+rVV10 can put the wrong valley lowest, as it does in Ge.", "Through its 6 Se, each Rh shares edges with 4 Rh and 2 Nb. Through its 6 Se, each Nb shares edges with 2 Rh and 4 Nb.", "The strongest bonds, judged by their lengths, form layers, and the shortest contact between those is Se–Se at 3.58 Å.", "No lower state came from starting with parallel spins.", "The band gap is indirect, from a point near k = (0.1, 0.13, 0) to Γ. At their nearest, the two edges' k-points lie 0.19 Å⁻¹ apart. The least direct gap lies at Γ. Here k is in the reciprocal axes of the conventional cell.", "In r²SCAN+rVV10, a gap as narrow as this crystal's is often half the real one, or less."]}, "run_times": {"relaxation_and_ground_state": ["The learned potential PET-MAD, first guess at the structure, which DFT may not use (24 atoms): 13 s on 4 vCPUs (AMD EPYC).", "r²SCAN+rVV10 single point, 5 runs (24 atoms): from 7 s (56 k-points, light settings) to 57 s (56 k-points, spin-polarised, light settings) on 16 vCPUs, summing to 2.6 min.", "r²SCAN+rVV10 relaxation, 2 runs (24 atoms): 59 s (180 k-points, 5 steps) and 77 s (40 k-points, 9 steps) on 16 vCPUs (Intel Xeon).", "r²SCAN+rVV10 single point with band energies, 2 runs (24 atoms, 108 k-points): 17 s (bands at 14 k-points) and 1.8 min (bands at 121 k-points) on 16 vCPUs.", "Together these used 1.9 vCPU-hours."]}}